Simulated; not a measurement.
{"material": "amorphous Zn₆₂Ga₁₇Si₁₂In₉ oxide", "family": "amorphous oxide semiconductors", "design": {"base": "Zn", "second": "Ga", "second_percent": 17, "third": "Si", "third_percent": 12, "fourth": "In", "fourth_percent": 9}, "nominal_atomic_percent": {"Ga": 7.56, "In": 4.0, "O": 55.56, "Si": 5.33, "Zn": 27.56}, "method": "The learned potential PET-MAD-S 1.6 cooled 6 melts of about 100 atoms (starting temperature 2400 to 3000 K) at 54 to 65 K/ps, with its pressure corrected to DFT's, to 45% of their starting temperature, and then to 300 K in a few ps. r²SCAN+rVV10 then relaxed each glass's atoms and volume at 0 K. Springs kept the hot anions from pairing. So fast a quench leaves more disorder than a real glass has, and the composition may really crystallise or unmix. VASP then calculated the cells in r²SCAN+rVV10 at one k-point, without spin. A cell counts as relaxed if no force is over 0.15 eV/Å. A learned potential proposes how the ions follow a strain or a field, and directions in which it slides are pinned. That can leave one cell's modulus a fifth too high. The moduli are Voigt's averages, an upper bound. Neighbours are counted within 1.32 times the cation's usual distance to its three nearest anions, and their means are over the cations. The mean bond length averages each kind of bond's median. The formation energy is from the elements' crystals and molecules, whose runs had their own cutoff and k-meshes, with no correction. The electrons' responses are plain r²SCAN's. ε∞ is from our DFT code, by perturbation theory on a 3×3×3 mesh, with the cells as VASP had relaxed them. The ions' part of κ is VASP's, with Born charges from a finite field at one k-point. The spectrum is VASP's, of independent electrons on a 3×3×3 mesh, with the empty bands raised by HSE06's shift. Tauc's line is fitted where α is 30,000 to 200,000 per cm, and no gap is given where it ends well below the cells' lowest transitions. The index is at 633 nm, from our DFT code's ε∞, with that spectrum's dispersion.", "check_against_measurements": {"summary": "Against measurements on dense films and bulk glasses of oxides and oxynitrides, this method's mean error, and its root-mean-square error in a change, were: density 1% low and 5% (45 cases); Young's modulus 18% low and 21% (29 cases); index 1% high and 3% (34 cases); dielectric constant κ 3% low and 37% (76 cases); Tauc gap 13% low and 23% (31 cases, and 1 with no value). Over amorphous materials of all sorts, they were 1% high and 2% for 50 bond lengths, and 1% high and 13% for 53 coordination numbers. No formation energy or thermal conductivity was compared. Those cases had ε∞ from VASP's finite field at one k-point, so the index and κ with our DFT code's ε∞ haven't been compared with measurements.", "properties": {"density": {"bar": "met", "least_change_taken_as_resolved": "12%"}, "Young's modulus": {"bar": "missed, with an error in a change of 21% (23% among films), against a bar of 11% and 64% for predicting no change", "least_change_taken_as_resolved": "26%"}, "refractive index": {"bar": "missed, with an error in a change of 4.1% among films, against a bar of 3.5% and 19% for predicting no change", "least_change_taken_as_resolved": "7%"}, "dielectric constant κ": {"bar": "missed, with an error in a change of 37% (45% among films), against a bar of 15% and 90% for predicting no change", "least_change_taken_as_resolved": "57%"}, "mean bond length": {"bar": "missed, with an error in a change of 2.7% among films, against a bar of 2% and 22% for predicting no change", "least_change_taken_as_resolved": "4%"}, "mean coordination number": {"bar": "missed, with an error in a change of 13% (15% among films), against a bar of 10% and 69% for predicting no change", "least_change_taken_as_resolved": "17%"}}}, "density_g_per_cm3": {"mean": 5.247, "standard_error": 0.03, "cells": 6}, "youngs_modulus_gpa": {"mean": 93.188, "standard_error": 2.974, "cells": 6}, "refractive_index": {"mean": 1.968, "standard_error": 0.008, "cells": 4}, "static_dielectric_constant": {"mean": 12.143, "standard_error": 0.537, "cells": 4}, "mean_coordination": {"mean": 4.348, "standard_error": 0.031, "cells": 6}, "mean_bond_length_angstrom": {"mean": 1.947, "standard_error": 0.005, "cells": 6}, "formation_energy_ev_per_atom": {"mean": -1.892, "standard_error": 0.009, "cells": 6}, "reuss_lower_bound_on_youngs_modulus_gpa": 87.511, "neighbours": {"Ga": {"O": {"number": 4.283, "median_distance_angstrom": 1.868}}, "In": {"O": {"number": 5.583, "median_distance_angstrom": 2.161}}, "O": {"Ga": {"number": 0.59, "median_distance_angstrom": 1.868}, "In": {"number": 0.401, "median_distance_angstrom": 2.161}, "Si": {"number": 0.386, "median_distance_angstrom": 1.636}, "Zn": {"number": 2.099, "median_distance_angstrom": 1.986}}, "Si": {"O": {"number": 4.031, "median_distance_angstrom": 1.636}}, "Zn": {"O": {"number": 4.248, "median_distance_angstrom": 1.986}}}, "notes_on_the_results": {"remarks": ["HSE06's highest filled and lowest empty levels at Γ, which may be a defect's, lie 2.74, 3.00, 2.93, 2.93 eV apart in the cells. It puts the six levels on each side of the gap 1.28 eV further apart, on average, than r²SCAN does.", "No Tauc gap is given, since the fitted line ends below the cells' lowest transitions.", "The cells' own indices are 1.985, 1.976, 1.953, 1.958, and those cells' mean density is 5.233 g/cm³."]}, "run_times": ["r²SCAN response to a field in our DFT code, 4 runs (97 to 101 atoms): 25 to 28 s each on one H100."]}